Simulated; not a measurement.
{"step": "AlH(CH3)Cl* → Al(CH3)Cl* + H*", "face": "θ-CuAl₂(001)", "about": "Part of a network of reactions for the thermal atomic layer deposition of CuAl2 on itself. The slab was cut from the crystal at rev-vdW-DF2's lattice (a = 6.044, c = 4.870 Å), and is 7.1 Å thick, with its lowest 55% of atoms held and Al outermost. In rev-vdW-DF2 it had the lowest surface energy of 29 endings of 9 low-index faces that aren't polar, each in its smallest cell, at chemical potentials midway between those of the film's equilibria with its two neighbouring solids. In rev-vdW-DF2's tests of this slab with Cl, CO and an adatom, a finer k-mesh than the energies' moved an energy of adsorption by up to 0.07 eV (5.8%), a wider cell (where the site was the same) by 0.02 eV (1.8%), and more held layers by 0.10 eV (8.0%), where the percentages are of those energies' mean size. The film is taken to be this form of the crystal, though it may grow in another, or be amorphous.", "method": "Plane-wave PAW DFT in our DFT code. rev-vdW-DF2 made the structures and vibrations, from starts that learned potentials proposed, and r²SCAN+rVV10, optB88-vdW and RPBE are single points on those structures. optB88-vdW is close kin to rev-vdW-DF2, so their agreement shows little, and RPBE has no dispersion, so it binds large fragments too weakly. A star marks what is adsorbed. Each fragment is alone in its cell on a clean face, where a film that grows is crowded and rough. Energies are electronic, with no zero-point energy unless they say so. The slab is Al64Cu24, with its lowest 48 atoms held, in a cell of 1.46 nm² by 25 Å, with a dipole correction. Its k-mesh is 3×3 for structures and 3×3 for energies, which are extrapolated from a Gaussian smearing of 0.2 eV. Each energy had a search for lower electronic states. rev-vdW-DF2's also tested for a magnet, and the other methods have spin only where it found one. Wavenumbers are with the slab held still, so by the reduced mass the stretch of a bond to one of its atoms is too low, by up to about half where that atom is much the lighter. Reactants and products are each at their lowest found, and apart, from runs that aren't among those timed here. Free molecules and solids were relaxed in rev-vdW-DF2 too, in cells and meshes of their own, and each method has one cutoff for them and the slab. Atoms count as bonded within 1.22 times the sum of their covalent radii plus 0.1 Å, and hollows of different stacking aren't told apart.", "search": "The learned potential PET-MAD began 18 scans and 40 guesses with the bonds half made, and refined the lowest, which it also tried at 24 other places. Another learned potential climbed from 32 copies of the lowest tops. DFT tried 3 of the lowest paths, and a lower one may exist. Moves between sites and conformers are taken to be faster than the step. One calculator jumped between all these structures, which is the likely cause of any warning on its trajectory's energy.", "known_errors": ["Against 15 barriers of small molecules on Ru, Rh, Ir and NiAl, derived from measurements (three are those of functionals that match molecular beams, one of them RPBE), the mean absolute error was 0.41 eV (46% of the mean size) in rev-vdW-DF2, 0.50 (55%) in r²SCAN+rVV10, 0.35 (39%) in optB88-vdW and 0.16 (18%) in RPBE. On average rev-vdW-DF2 put the 7 from the gas 0.56 eV (77%) too low, the 5 splittings on the surface 0.29 eV (31%) too low and the 3 recombinations 0.28 eV (22%) too high. In rev-vdW-DF2, 29 differences between them of over 0.2 eV (0.87 on average) were 58% off, and 86% had the right sign. So rev-vdW-DF2 missed our pass mark (0.2 eV and 25%, with differences under 50% off and 85% right in sign). RPBE met it. Trends between faces are barely tested. No measured case had a halogen, a precursor or a large ligand, or was on Mo or a silicide.", "In all 26 whole reactions that were checked against tabulated enthalpies (of metal halides, carbonyls and RuO₄), all four methods put the way from the gaseous precursor to the film too far uphill, by a mean 1.6 to 1.9 eV a molecule (47% to 57% of the mean size). Their spread doesn't show this error, and how it's shared among the steps is unknown.", "A random 162 steps were searched again on PET-MAD alone, about three times as hard and from another seed. In rev-vdW-DF2 its top was over 0.1 eV lower (about 14% of a typical barrier) in 24, and that much higher in 11. Only 10 of the lower ones were converged saddles that lead to the products, and those were at most 0.5 eV lower.", "As a test of the program alone, VASP made r²SCAN+rVV10 single points on the same structures for 1099 steps of smaller fragments without spin. Its barriers differed from our DFT code's by a mean 0.004 eV (0.6% of their mean size), and by at most 0.03."], "outcome": "The top is a saddle that was converged on DFT's forces, with a negative curvature along its mode. DFT relaxations from its two sides gave the structures before and after it. Those could stop at 0.05 eV/Å, so either may be a shelf and no true minimum.", "top_above_the_reactants_eV": {"rev-vdW-DF2": 0.52, "r²SCAN+rVV10": 0.7, "optB88-vdW": 0.51, "RPBE": 0.49, "range": "0.21 eV, 38% of their mean size (0.19 eV without RPBE)"}, "top_above_the_free_molecule_eV": {"rev-vdW-DF2": -1.23, "r²SCAN+rVV10": -1.25, "optB88-vdW": -1.27, "RPBE": -0.69, "range": "0.58 eV, 52% of their mean size (0.04 eV without RPBE)", "signs": "agree"}, "reaction_energy_eV": {"rev-vdW-DF2": 0.23, "r²SCAN+rVV10": 0.39, "optB88-vdW": 0.15, "RPBE": 0.19, "range": "0.24 eV, 100% of their mean size (0.24 eV without RPBE)", "signs": "agree"}, "rates": {"about": "By transition-state theory, at kT/h over the highest in free energy of the top and the two sides, with no tunnelling, diffusion or count of equivalent paths. Where two fragments meet, a constant is per site, and is to be multiplied by both coverages. The adsorbate's atoms vibrate harmonically on a rigid slab, with imaginary modes and those under 50 cm⁻¹ raised to that, which understates the entropy of what is loosely bound.", "°C": [200, 300, 400], "forward": {"rev-vdW-DF2_zero_point_change_to_the_top_eV": -0.06, "rev-vdW-DF2_prefactor_over_the_top_at_300_°C_per_s": "8.9e+12", "log10_rate_constant_per_s": {"rev-vdW-DF2": [8.0, 8.9, 9.6], "r²SCAN+rVV10": [6.0, 7.3, 8.2], "optB88-vdW": [8.1, 9.0, 9.6], "RPBE": [8.3, 9.1, 9.7], "range": [2.3, 1.8, 1.5], "range_without_RPBE": [2.1, 1.7, 1.4]}}, "backward": {"rev-vdW-DF2_zero_point_change_to_the_top_eV": -0.02, "rev-vdW-DF2_prefactor_over_the_top_at_300_°C_per_s": "6.4e+12", "log10_rate_constant_per_s": {"rev-vdW-DF2": [10.0, 10.5, 10.8], "r²SCAN+rVV10": [9.7, 10.2, 10.6], "optB88-vdW": [9.2, 9.9, 10.3], "RPBE": [9.7, 10.3, 10.7], "range": [0.8, 0.6, 0.5], "range_without_RPBE": [0.8, 0.6, 0.5]}}, "from_the_gas": {"about": "Of an ideal gas that is trapped at every collision, and then either leaves or takes this step, on 15 sites a nm².", "collisions_per_site_and_s_at_10_Pa": [9100.0, 8300.0, 7600.0], "log10_chance_per_collision": {"rev-vdW-DF2": [0.0, 0.0, 0.0], "r²SCAN+rVV10": [0.0, 0.0, 0.0], "optB88-vdW": [0.0, 0.0, 0.0], "RPBE": [0.0, 0.0, -0.1], "range": [0.0, 0.0, 0.1], "range_without_RPBE": [0.0, 0.0, 0.0]}}}, "in_rev-vdW-DF2": {"apart": {"AlH(CH3)Cl*": "Al to 2 Al; Cl to 1 Al; H to 1 Al", "Al(CH3)Cl*": "Al to 2 Al; Cl to 1 Al", "H*": "H to 1 Al"}, "along_the_path": {"before": {"eV_against_the_top_on_the_structures_mesh": -0.49, "parting_Al1–H7_Å": 1.72, "bonded": "Al to 3 Al; Cl to 1 Al; H to 1 Al"}, "top": {"eV_against_the_top_on_the_structures_mesh": 0.0, "parting_Al1–H7_Å": 2.33, "bonded": "Al to 3 Al; Cl to 1 Al; H to 1 Al"}, "after": {"eV_against_the_top_on_the_structures_mesh": -0.13, "parting_Al1–H7_Å": 3.35, "bonded": "Al to 3 Al; Cl to 1 Al; H to 1 Al"}}, "at_the_top": {"bonds_to_the_slab_Å": {"Al1–Al(s)": [2.63, 2.87, 2.87], "Cl6–Al(s)": [2.45], "H7–Al(s)": [1.67]}, "own_bonds_Å": {"Al1–C2": 1.96, "C2–H3": 1.1, "C2–H4": 1.1, "C2–H5": 1.1, "Al1–Cl6": 2.29}, "bader_charge_e": -1.04, "bader_charges_e": {"Al1": 1.26, "C2": -0.72, "H3": 0.0, "H4": 0.01, "H5": 0.01, "Cl6": -0.89, "H7": -0.72}, "work_function_eV": {"clean": 4.06, "with_it": 4.21}, "largest_move_of_a_slab_atom_Å": 0.55, "wavenumbers_cm-1": "135i 50 72 79 83 105 146 203 338 385 551 624 626 658 1163 1393 1398 1479 2932 3015 3019", "structure_Å": "Al1 0.00 0.00 2.25; C2 0.67 -0.77 3.92; H3 1.70 -1.16 3.79; H4 0.03 -1.61 4.25; H5 0.69 -0.02 4.72; Cl6 -1.81 1.36 2.56; H7 -1.72 -1.53 1.88; Al(s) 0.43 -0.96 -0.16; Al(s) 1.39 1.71 0.41; Al(s) -1.61 1.08 0.14; Al(s) -2.32 -1.98 0.39"}}, "notes": ["No barrier was sought between the gas and its adsorbed state."], "run_times": ["a search for a fragment's poses with the learned potential PET-MAD (95 atoms): 606 s on 16 vCPUs (AMD EPYC).", "a search for a step's saddles with the learned potential PET-MAD (95 atoms): 1,772 s on 16 vCPUs (AMD EPYC).", "rev-vdW-DF2 search for a saddle and its ends in our DFT code, with the learned potential PET-MAD choosing the steps (95 atoms): 1,356 s on 16 vCPUs (AMD EPYC).", "rev-vdW-DF2 relaxation of a slab in our DFT code (88 atoms): 45 s on 16 vCPUs (AMD EPYC).", "rev-vdW-DF2 single point on a slab in our DFT code, with a search for lower electronic states, 3 runs (88 to 95 atoms): 29 to 338 s each on 16 vCPUs (AMD EPYC).", "r²SCAN+rVV10 single point on a slab in our DFT code, with a search for lower electronic states, 2 runs (88 to 95 atoms): 112 to 203 s each on 16 vCPUs (AMD EPYC).", "optB88-vdW single point on a slab in our DFT code, with a search for lower electronic states, 2 runs (88 to 95 atoms): 32 to 74 s each on 16 vCPUs (AMD EPYC).", "RPBE single point on a slab in our DFT code, with a search for lower electronic states, 2 runs (88 to 95 atoms): 34 to 66 s each on 16 vCPUs (AMD EPYC).", "searches for saddles and their ends with a learned potential, and not DFT (95 atoms): 16 s on one shared H100.", "rev-vdW-DF2 force constants of an adsorbate by finite differences in our DFT code, 2 runs (95 atoms): 686 to 704 s each on 16 vCPUs (AMD EPYC)."]}